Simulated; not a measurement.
{"formula": "Zr6CuZn", "space_group": "Pm-3", "property": "plasma frequency and Fermi velocity", "method": {"name": "r²SCAN", "program": "The DFT code and BoltzTraP2 26.3.1", "known_error": "In our tests on 28 metals, its plasma frequencies missed the measured ones by 13% in the median and were mostly too high, most of all in the magnets Fe and FeSn, at 1.7 and 2.6 times the measured."}, "notes": ["BoltzTraP2 interpolated the bands from 498 irreducible k-points. The sums over the Fermi surface are at 300 K, without spin–orbit coupling. The plasma frequency is Drude's, unscreened. All electrons are taken to have one mean free path λ, which isn't calculated. Correlations that make electrons heavier are left out.", "These are the figures of the magnetic order that is given, and can change much with that order."], "caution": "The crystal's structure or ground state is in some doubt; see the notes after the results.", "values": {"plasma_frequency_eV": 3.8, "rms_fermi_velocity_1e5_m_per_s": 3.22, "resistivity_times_mean_free_path_1e-16_ohm_m2": 12.9, "spin_polarisation_of_current_percent": -1}, "structure": {"cell": {"a": 5.459}, "sites": [["Zr", "6f", 0.2481, 0, 0.5], ["Cu", "1a", 0, 0, 0], ["Zn", "1b", 0.5, 0.5, 0.5]], "relaxed_in": "r²SCAN", "starting_structure": "a calculated one from the Alexandria database"}, "ground_state": {"method": "r²SCAN", "program": "dft", "energy_above_hull_meV_per_atom": 77, "magnetic_order": "ferromagnetic", "kind_of_order_is_decided_in_this_method": false}, "notes_on_the_results": {"notes": ["The mean plasma frequency is 2.67 eV for the majority spin and 2.70 eV for the minority spin, which add in squares. In these sums the two spins have 0.56 and 0.53 states per eV and atom, with root-mean-square velocities of 3.16 and 3.27 × 10⁵ m/s. With one relaxation time, the current's spin polarisation is 1%, in favour of the minority spin.", "The remaining notes are on the crystal's structure and ground state.", "DFT often gives a metal weak moments that the real one lacks, so this one's may not be real."]}, "run_times": {"this_property": ["r²SCAN single point with band energies, 7 runs (8 atoms, 9×9×9 k-mesh, spin-polarised): from 9 s (bands at 35 k-points) to 27 s (bands at 320 k-points) on 16 vCPUs (AMD EPYC), summing to 2.4 min.", "BoltzTraP2, band interpolation and Boltzmann transport, 4 runs (8 atoms, 18 bands): from 7 s (35 irreducible k-points) to 12 s (498 irreducible k-points) on 4 vCPUs (AMD EPYC), summing to 35 s.", "Together these used 40 vCPU-minutes."]}}